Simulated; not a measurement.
{"formula": "Sr3La4O9", "space_group": "Cc", "property": "surface energy and band edges", "of": {"face": "(0 0 1)", "terminations": ["half a plane of O, with Sr at 0.33 Å and O at 0.92 Å beneath it as cut", "half a plane of O, with Sr at 0.33 Å and O at 0.87 Å beneath it as cut"]}, "method": {"name": "r²SCAN on a slab, with HSE06 for the band edges that are marked so", "program": "dft", "known_error": "We haven't tested such a face's values against measurement."}, "notes": ["The cut leaves half of one plane on each side, and a face that ends in a whole plane can have very different values.", "The cut breaks 17.5 Sr–O (2.53 to 2.80 Å) and 8.1 La–O (2.46 to 2.58 Å) bonds per nm², for the two new faces together.", "The slab's two sides differ, so its energy and stress are their means, and any pair of numbers is in the order of the terminations.", "The slab is bare and stoichiometric. A learned potential (PET-OMat) chose its cut and starting positions, from which r²SCAN relaxed it, with its middle held. A reconstruction may have been missed.", "The remaining notes are on the crystal's structure and ground state.", "The gap in r²SCAN is typically 20 to 30% too narrow, by our tests."], "caution": "Some of these results are doubtful; see the notes after them.", "structure": {"cell": {"a": 11.781, "b": 7.293, "c": 13.427, "beta": 115.21}, "sites": [["Sr", "4a", 0, 0.0652, 0], ["Sr", "4a", 0.0964, 0.1603, 0.276], ["Sr", "4a", 0.1809, 0.4188, 0.9453], ["La", "4a", 0.0961, 0.3593, 0.6592], ["La", "4a", 0.3056, 0.1249, 0.5674], ["La", "4a", 0.3541, 0.3124, 0.225], ["La", "4a", 0.376, 0.1292, 0.863], ["O", "4a", 0.0643, 0.1377, 0.847], ["O", "4a", 0.0927, 0.2656, 0.4725], ["O", "4a", 0.1281, 0.3467, 0.1071], ["O", "4a", 0.1983, 0.0576, 0.682], ["O", "4a", 0.2924, 0.4299, 0.8196], ["O", "4a", 0.3316, 0.1756, 0.3971], ["O", "4a", 0.3696, 0.1863, 0.0443], ["O", "4a", 0.3823, 0.4195, 0.622], ["O", "4a", 0.481, 0.0244, 0.7516]], "relaxed_in": "r²SCAN", "starting_structure": "a calculated one from the Materials Project", "slab": {"atoms": 128, "thickness_A": 24.3, "surface_cell": {"a": 6.93, "b": 12.42, "gamma": 93.5}}}, "values": {"mean_surface_energy_J_per_m2": 1.25, "ionisation_energy_eV": null, "electron_affinity_eV": null, "mean_tensile_surface_stress_averaged_over_directions_N_per_m": 0.0, "outer_atoms_move_out_from_slab_middle_A": [{"O": -0.12}, {"O": -0.02}]}, "ground_state": {"method": "r²SCAN", "program": "dft", "energy_above_hull_meV_per_atom": 38, "magnetic_order": "none"}, "notes_on_the_results": {"notes": ["Once relaxed, the slab seems to have an electric field inside, which tilts its levels from one face to the other. So its levels are unreliable, and aren't given as values.", "Relaxing forms new La–O bonds of 2.34 Å in place of severed ones.", "The slab has a gap of at most 0.2 eV, because its faces have states of their own or charge passes between them. Moments or a larger reconstruction could widen the gap and lower the energy.", "The surface stress isn't converged with thickness: a thinner slab gives -0.5 N/m.", "Another cut of this face, which the learned potential puts about as low or lower, wasn't calculated to the end or failed a check."]}, "run_times": {"this_property": ["The learned potential PET-OMat, first guess at the structure, which DFT may not use (32 atoms): 9 s on 4 vCPUs (AMD EPYC).", "The learned potential PET-OMat, screening and relaxations of candidate slabs, 6 runs: from 64 s (at most 128 atoms, 1 face) to 8.4 min (at most 128 atoms, 17 faces) on 16 vCPUs, summing to 21 min.", "r²SCAN single point, 31 runs: from 17 s (64 atoms, 12 k-points) to 13 min (128 atoms, 40 k-points, cell with vacuum) on 16 vCPUs, summing to 2.1 h.", "r²SCAN single point, 5 runs (32 atoms): from 23 s (24 k-points) to 71 s (30 k-points) on 4 vCPUs, summing to 3.0 min.", "r²SCAN single point, 3 runs (cell with vacuum): from 8.9 min (128 atoms, 40 k-points) to 17 min (192 atoms, 24 k-points) on 32 vCPUs (Intel Xeon), summing to 42 min.", "r²SCAN relaxation in a fixed cell, 6 runs (cell with vacuum): from 82 s (96 atoms, 3 k-points, 7 steps) to 5.7 min (160 atoms, 3 k-points, 8 steps) on 16 vCPUs (Intel Xeon), summing to 21 min.", "r²SCAN single point with band energies, 3 runs (bands at 17 k-points, cell with vacuum): from 9.2 min (160 atoms, 6 k-points) to 12 min (128 atoms, 15 k-points) on 16 vCPUs (Intel Xeon), summing to 32 min.", "r²SCAN single point with band energies (32 atoms, 15 k-points, bands at 1 k-point): 20 s on 4 vCPUs (Intel Xeon).", "HSE06 single point with band energies (32 atoms, 15 k-points, bands at 1 k-point): 32 s on 16 vCPUs (Intel Xeon).", "HSE06 single point, 2 runs (cell with vacuum): 3.6 min (96 atoms, 2 k-points) and 4.8 min (64 atoms, 6 k-points) on 16 vCPUs (Intel Xeon).", "Together these used 78 vCPU-hours.", "These runs were for 11 cuts of its faces together."]}}